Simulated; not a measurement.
{"material": "amorphous SiO₂/largely crystalline HfO₂ with an oxide layer of 75% Al and 25% Li", "family": "dipole layers between amorphous silica and largely crystalline hafnia", "design": {"dopant": "Al", "codopant": "Li", "share": 25}, "added_cations_1e14_per_cm2": {"Al": 5.44, "Li": 1.81}, "method": "Learned potentials made this structure. NEP89 quenched the two films, and PET-MAD relaxed them, and then, with every mass set to 25 u, melted the middle of the stack at 5000 K, held it at 3200 K for 4.5 ps, cooled it to 1400 K in 9 ps and then to 100 K, and relaxed it. r²SCAN at 500 eV (PAW, Γ point, dipole correction) then relaxed it for up to 12 steps, towards 0.12 eV/Å. Atoms tagged 0 stayed where the potentials put them, and those tagged 2 moved as one body. The undoped stacks' and crystalline oxides' values were calculated beforehand in the DFT code, with the same PAW files. A threshold shift is the vacuum step of a blank, which is the same stack with a layer of HfO₂, less this stack's.", "check_against_measurements": "This method missed its check: for six elements, differences between mean shifts were 0.32 V off, where 0.25 was allowed and predicting no change gives 0.44. That supports a large change's direction, and not its size. The other quantities are unchecked. Measured with Al alone, in other stacks: +40 mV for each 10¹⁴/cm² (Suarez-Segovia et al., IEEE Electron Device Letters), and +0.12 V for 0.56 nm of its oxide (Zheng et al., IEEE Transactions on Electron Devices, 2022). No measured shift was compared for Li.", "limits": "There is no silicon channel, gate metal or fixed charge, and the layer was put at the interface by hand. The potentials have no explicit long-range electrostatics. PET-MAD's energies favour large dipoles more than r²SCAN's do, so it probably exaggerates differences between layers. The slab's free faces can set its gap. The melt's height is fixed by an assumed volume for each oxide, which the added thickness mostly repeats.", "note": "This is one small glass. Its step scatters from glass to glass by 0.6 to 1.2 V, depending on the layer, so only the mean of many is a prediction. A state's shares are as the DFT code divides it among the atoms, and another division would give other shares.", "zero_of_the_shifts": "The blank only adds HfO₂ to HfO₂, which should shift nothing, yet its vacuum step lies 0.26 ± 0.05 V from that of the stack with no layer, for an unknown cause. So the zero of these shifts is unsure by about that much, and those from the blank were mostly more negative than the measured ones.", "threshold_shift_of_all_cells_V": {"mean": -0.305, "standard_error": 0.081, "cells": 128, "mean_from_the_stack_with_no_layer": -0.041}, "r2SCAN": {"vacuum_step_hafnia_less_silica_eV": 0.915, "slab_gap_eV": 0.759, "highest_filled_state_shares": {"O": 0.95, "Si": 0.01, "Hf": 0.03, "Al": 0.01, "Li": 0.0}, "lowest_empty_state_shares": {"O": 0.38, "Si": 0.61, "Hf": 0.0, "Al": 0.0, "Li": 0.0}, "threshold_shift_V": -2.181, "largest_force_left_eV_per_angstrom": 0.12, "dopants": {"Al": {"effective_coordination_number": 3.84, "oxygen_bond_angstrom": 1.759, "share_of_its_oxygens_on_Si": 0.81, "share_of_its_oxygens_on_Hf": 0.24}, "Li": {"effective_coordination_number": 2.41, "oxygen_bond_angstrom": 1.927, "share_of_its_oxygens_on_Si": 1.0, "share_of_its_oxygens_on_Hf": 0.0}}, "Si_O_Si_bridges": 37, "oxygens_on_one_Si": 21, "O_O_bonds": 0}, "structure_from_the_learned_potentials": {"cell_angstrom": [10.5, 10.5, 28.0], "elements": "O O Si O O O O O O Si Si O Si Si Si O O O Si O O O Si O O O Si Si O O Si O O O Si O Si O O Si O O O O O Si O Si O Si Si O O Si Si Si O O O O O Si O O O O Si Si O O O O Hf O O Hf Hf O O Hf O O O Hf O O O O O O O O O Hf O O O Hf Hf O O Hf O Hf O O Hf O Hf O Hf O O O Hf O Hf Hf O O O O O Hf Hf O Hf Hf Hf Hf O O O O O O Hf O O O O Hf O O O O O Al Li Li O O Al O Al O O Al O Al Al O", "tags": "011110111000001011111011111000010110111000100010011000110110111011010101211221211111222112112222112221111222212121111222221121121111112211222222111111111111111111", "positions_angstrom": [[4.499, 5.243, 8.037], [10.33, 10.447, 10.716], [0.086, 0.956, 15.656], [6.559, 0.993, 14.429], [3.271, 7.64, 11.138], [5.368, 9.921, 7.867], [5.4, 2.73, 12.416], [7.834, 9.317, 13.456], [10.052, 5.744, 10.858], [0.792, 3.009, 8.688], [7.914, 2.068, 6.414], [8.447, 5.785, 8.547], [2.76, 0.124, 5.673], [0.438, 2.083, 5.903], [9.016, 6.546, 9.918], [2.792, 8.955, 5.26], [2.568, 2.543, 16.283], [9.508, 8.013, 9.472], [10.417, 5.965, 12.504], [7.718, 6.782, 10.821], [1.414, 8.775, 9.797], [0.823, 3.657, 5.518], [6.493, 7.808, 10.687], [6.012, 1.139, 9.847], [9.235, 8.347, 15.404], [8.189, 1.202, 11.121], [9.821, 1.395, 11.151], [3.788, 9.513, 8.061], [1.086, 4.467, 7.969], [6.609, 2.054, 5.408], [2.963, 7.455, 6.091], [5.535, 7.031, 9.573], [4.731, 3.863, 5.783], [5.91, 0.022, 12.216], [5.011, 5.502, 9.585], [4.02, 1.155, 5.255], [3.149, 2.564, 14.78], [9.623, 7.314, 12.992], [5.376, 9.109, 14.604], [8.201, 5.135, 7.09], [9.337, 1.757, 5.66], [6.716, 5.608, 6.521], [0.022, 2.579, 9.97], [8.079, 3.522, 7.118], [2.84, 0.066, 7.292], [6.01, 0.874, 8.283], [6.028, 4.297, 10.084], [5.057, 2.26, 5.941], [9.622, 5.495, 6.32], [10.465, 9.369, 9.452], [6.862, 0.271, 10.937], [3.342, 8.028, 7.568], [1.396, 0.926, 5.213], [5.08, 5.308, 6.508], [2.684, 9.054, 10.765], [5.499, 4.142, 11.658], [7.493, 1.018, 7.604], [2.525, 10.002, 12.077], [10.345, 2.107, 12.432], [1.676, 6.366, 6.107], [4.103, 5.133, 11.08], [6.417, 10.056, 13.764], [10.074, 10.053, 8.097], [4.261, 6.503, 5.71], [3.691, 9.76, 9.663], [9.991, 4.694, 13.388], [0.707, 5.04, 6.457], [8.52, 7.921, 14.044], [0.707, 1.94, 7.485], [2.095, 3.384, 13.863], [5.08, 1.998, 7.554], [7.048, 9.297, 10.199], [9.014, 4.747, 21.248], [1.993, 5.049, 19.155], [3.854, 10.198, 17.194], [3.762, 2.16, 22.354], [7.262, 2.161, 22.356], [4.677, 3.179, 15.068], [5.511, 6.11, 22.728], [2.164, 8.994, 17.102], [3.785, 4.744, 17.215], [0.27, 8.409, 17.452], [5.39, 7.516, 18.928], [8.789, 8.996, 17.182], [0.258, 8.884, 20.972], [9.015, 3.305, 22.778], [3.762, 8.883, 20.969], [5.808, 7.848, 12.096], [3.312, 1.09, 14.086], [3.766, 6.161, 20.77], [7.02, 10.268, 17.164], [8.942, 7.624, 18.83], [7.256, 8.882, 20.97], [9.007, 9.996, 21.255], [7.26, 6.163, 20.77], [9.008, 0.861, 22.728], [2.211, 7.446, 18.499], [0.206, 6.576, 18.614], [5.51, 9.999, 21.258], [7.266, 3.633, 20.962], [2.011, 3.302, 22.771], [0.311, 0.936, 18.572], [5.598, 4.931, 19.049], [5.712, 3.829, 17.049], [9.02, 5.09, 19.039], [0.262, 6.164, 20.768], [5.515, 4.749, 21.247], [5.511, 0.864, 22.734], [0.259, 7.406, 22.358], [5.462, 10.273, 19.189], [3.76, 7.407, 22.358], [7.697, 2.787, 18.006], [9.006, 8.551, 22.782], [7.118, 7.787, 17.118], [8.906, 3.885, 16.901], [1.267, 0.441, 16.764], [7.286, 6.391, 18.664], [0.26, 2.16, 22.352], [2.01, 6.107, 22.724], [3.764, 3.631, 20.96], [2.01, 0.861, 22.725], [0.258, 0.912, 20.769], [10.387, 2.781, 17.937], [7.121, 1.044, 18.648], [7.257, 7.407, 22.359], [7.289, 5.191, 17.071], [1.727, 3.783, 17.578], [2.01, 9.994, 21.253], [5.5, 8.931, 17.497], [3.821, 6.213, 18.602], [4.012, 7.661, 16.627], [5.256, 2.158, 18.114], [1.98, 10.164, 19.086], [8.983, 10.495, 19.101], [3.768, 0.912, 20.771], [2.01, 8.55, 22.781], [3.669, 1.033, 18.667], [0.23, 5.201, 17.054], [7.258, 0.913, 20.772], [0.262, 3.632, 20.958], [5.507, 8.554, 22.787], [2.014, 4.746, 21.247], [9.011, 6.109, 22.726], [5.513, 3.307, 22.773], [2.478, 8.926, 14.928], [4.173, 6.67, 13.744], [9.412, 0.486, 16.672], [6.164, 2.66, 14.22], [4.202, 1.036, 12.337], [8.369, 9.624, 7.977], [1.511, 6.113, 12.591], [6.221, 5.033, 12.738], [0.335, 3.211, 13.704], [7.169, 3.389, 15.504], [3.995, 8.037, 14.87], [7.323, 6.893, 14.336], [0.536, 0.282, 14.285], [3.15, 6.368, 12.25], [2.109, 2.257, 18.894], [2.132, 10.283, 13.79], [5.975, 6.632, 13.334], [10.242, 2.569, 15.322]]}, "structure_after_r2SCAN": {"cell_angstrom": [10.5, 10.5, 28.0], "elements": "O O Si O O O O O O Si Si O Si Si Si O O O Si O O O Si O O O Si Si O O Si O O O Si O Si O O Si O O O O O Si O Si O Si Si O O Si Si Si O O O O O Si O O O O Si Si O O O O Hf O O Hf Hf O O Hf O O O Hf O O O O O O O O O Hf O O O Hf Hf O O Hf O Hf O O Hf O Hf O Hf O O O Hf O Hf Hf O O O O O Hf Hf O Hf Hf Hf Hf O O O O O O Hf O O O O Hf O O O O O Al Li Li O O Al O Al O O Al O Al Al O", "tags": "011110111000001011111011111000010110111000100010011000110110111011010101211221211111222112112222112221111222212121111222221121121111112211222222111111111111111111", "positions_angstrom": [[4.499, 5.243, 8.037], [10.367, 10.455, 10.606], [0.162, 1.017, 15.433], [6.674, 0.993, 14.262], [3.378, 7.601, 10.998], [5.368, 9.921, 7.867], [5.529, 2.696, 12.245], [7.894, 9.326, 13.208], [10.201, 5.811, 10.699], [0.792, 3.009, 8.688], [7.914, 2.068, 6.414], [8.447, 5.785, 8.547], [2.76, 0.124, 5.673], [0.438, 2.083, 5.903], [9.088, 6.592, 9.844], [2.792, 8.955, 5.26], [2.661, 2.594, 16.048], [9.5, 8.059, 9.316], [10.558, 6.027, 12.347], [7.837, 6.835, 10.806], [1.418, 8.69, 9.76], [0.823, 3.657, 5.518], [6.584, 7.816, 10.607], [6.001, 1.152, 9.836], [9.35, 8.49, 15.164], [8.209, 1.189, 11.046], [9.833, 1.37, 11.109], [3.788, 9.513, 8.061], [1.086, 4.467, 7.969], [6.609, 2.054, 5.408], [2.963, 7.455, 6.091], [5.682, 7.027, 9.458], [4.731, 3.863, 5.783], [5.899, -0.027, 12.123], [5.118, 5.516, 9.533], [4.02, 1.155, 5.255], [3.25, 2.598, 14.56], [9.791, 7.399, 12.792], [5.49, 9.091, 14.518], [8.201, 5.135, 7.09], [9.337, 1.757, 5.66], [6.716, 5.608, 6.521], [0.032, 2.577, 9.95], [8.079, 3.522, 7.118], [2.84, 0.066, 7.292], [6.01, 0.874, 8.283], [6.159, 4.311, 9.971], [5.057, 2.26, 5.941], [9.622, 5.495, 6.32], [10.522, 9.372, 9.357], [6.883, 0.263, 10.884], [3.342, 8.028, 7.568], [1.396, 0.926, 5.213], [5.08, 5.308, 6.508], [2.702, 8.996, 10.707], [5.645, 4.126, 11.543], [7.493, 1.018, 7.604], [2.548, 9.952, 11.985], [10.335, 2.118, 12.366], [1.676, 6.366, 6.107], [4.24, 5.131, 11.001], [6.494, 10.048, 13.644], [10.178, 10.054, 7.986], [4.261, 6.503, 5.71], [3.663, 9.793, 9.637], [10.1, 4.748, 13.189], [0.707, 5.04, 6.457], [8.662, 7.984, 13.831], [0.707, 1.94, 7.485], [2.214, 3.405, 13.6], [5.08, 1.998, 7.554], [7.093, 9.316, 10.107], [9.076, 4.834, 20.961], [2.055, 5.13, 18.862], [3.923, 10.254, 16.92], [3.824, 2.247, 22.067], [7.324, 2.248, 22.069], [4.773, 3.21, 14.819], [5.574, 6.196, 22.442], [2.222, 9.048, 16.925], [3.858, 4.808, 16.946], [0.338, 8.463, 17.201], [5.48, 7.598, 18.665], [8.864, 9.09, 16.965], [0.32, 8.971, 20.685], [9.077, 3.392, 22.491], [3.824, 8.97, 20.682], [5.848, 7.811, 11.986], [3.397, 1.108, 13.897], [3.828, 6.248, 20.483], [7.093, 10.358, 16.899], [9.013, 7.702, 18.588], [7.319, 8.969, 20.684], [9.069, 10.083, 20.968], [7.322, 6.25, 20.483], [9.07, 0.948, 22.441], [2.274, 7.53, 18.302], [0.277, 6.644, 18.347], [5.572, 10.086, 20.971], [7.329, 3.72, 20.675], [2.073, 3.389, 22.485], [0.375, 1.035, 18.329], [5.67, 5.01, 18.758], [5.798, 3.911, 16.83], [9.094, 5.163, 18.734], [0.325, 6.25, 20.482], [5.577, 4.836, 20.96], [5.573, 0.951, 22.448], [0.321, 7.493, 22.071], [5.529, 10.359, 18.901], [3.823, 7.494, 22.071], [7.73, 2.91, 17.796], [9.068, 8.638, 22.496], [7.21, 7.886, 16.849], [8.974, 3.988, 16.702], [1.338, 0.511, 16.529], [7.349, 6.493, 18.389], [0.323, 2.247, 22.065], [2.072, 6.194, 22.438], [3.827, 3.718, 20.673], [2.073, 0.948, 22.438], [0.32, 0.999, 20.482], [10.445, 2.868, 17.713], [7.18, 1.138, 18.378], [7.319, 7.494, 22.072], [7.354, 5.298, 16.791], [1.792, 3.852, 17.318], [2.072, 10.081, 20.966], [5.583, 9.02, 17.242], [3.898, 6.296, 18.318], [4.076, 7.674, 16.452], [5.322, 2.217, 17.83], [2.051, 10.242, 18.805], [9.046, 10.566, 18.821], [3.83, 0.999, 20.484], [2.072, 8.637, 22.494], [3.732, 1.112, 18.382], [0.308, 5.276, 16.767], [7.32, 1.0, 20.485], [0.325, 3.719, 20.671], [5.57, 8.641, 22.5], [2.076, 4.833, 20.96], [9.073, 6.196, 22.44], [5.575, 3.394, 22.486], [2.563, 8.924, 14.74], [4.307, 6.646, 13.64], [9.468, 0.585, 16.426], [6.282, 2.659, 14.061], [4.281, 1.045, 12.205], [8.447, 9.608, 7.954], [1.648, 6.142, 12.46], [6.355, 5.012, 12.629], [0.446, 3.274, 13.53], [7.282, 3.425, 15.288], [4.071, 8.039, 14.723], [7.516, 6.904, 14.124], [0.605, 0.31, 14.077], [3.292, 6.363, 12.159], [2.173, 2.336, 18.633], [2.205, 10.3, 13.672], [6.114, 6.612, 13.225], [10.387, 2.643, 15.124]]}, "run_times": ["melt and quench of 2 cells with the learned potential PET-MAD, 64 runs (162 atoms): 2,732 to 5,122 s each on 4 vCPUs (AMD EPYC, Intel Xeon).", "r²SCAN relaxation, 128 runs (162 atoms): 128 to 1,038 s each on 16 vCPUs (AMD EPYC, Intel Xeon).", "HSE06 single point, 4 runs (162 atoms): 562 to 957 s each on 16 vCPUs (AMD EPYC, Intel Xeon)."]}